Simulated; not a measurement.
{"formula": "Sc3SnB", "space_group": "Pm-3m", "property": "surface energy and work function", "of": {"face": "(1 1 0)", "termination": "half a plane of Sc, with ScSnB at 1.64 Å beneath it as cut"}, "method": {"name": "r²SCAN on a slab", "program": "our DFT code", "known_error": "In our r²SCAN tests, work functions were 0.2 eV too low on average and up to 0.7 (37 faces of 16 crystals), and five elements' mean surface energies within 21% of measurement; compounds' are untested."}, "notes": ["The surface stress is rough: in our test on one face of a metal, it went from 0.8 to 1.9 N/m with the mesh and the thickness.", "The cut leaves half of one plane on each side, and a face that ends in a whole plane can have very different values.", "The cut breaks 26.2 Sc–Sc (3.29 Å), 19.6 Sc–Sn (3.29 Å) and 6.5 Sc–B (2.32 Å) bonds per nm², for the two new faces together.", "The slab is bare and stoichiometric. A learned potential (PET-OMat) chose its cut and starting positions, from which r²SCAN relaxed it. A reconstruction may have been missed, and no other thickness was tried.", "The values leave out spin–orbit coupling."], "caution": "The crystal's structure or ground state is in some doubt; see the notes after the results.", "values": {"surface_energy_J_per_m2": 1.64, "work_function_eV": 2.47, "tensile_surface_stress_averaged_over_directions_N_per_m": 0.8, "outer_atoms_move_out_from_slab_middle_A": {"Sc": -0.43}}, "structure": {"cell": {"a": 4.647}, "sites": [["Sc", "3c", 0, 0.5, 0.5], ["Sn", "1a", 0, 0, 0], ["B", "1b", 0.5, 0.5, 0.5]], "relaxed_in": "r²SCAN", "starting_structure": "a measured one from the Crystallography Open Database", "slab": {"atoms": 25, "thickness_A": 16.4, "surface_cell": {"a": 4.65, "b": 6.57, "gamma": 90.0}}}, "ground_state": {"method": "r²SCAN", "program": "our DFT code", "energy_above_hull_meV_per_atom": 0, "magnetic_order": "none"}, "repeats": [{"of": "a slab", "report": ["VASP repeated this slab, with its atoms where our DFT code left them. Its figures, with our DFT code's in brackets, are: surface energy 1.64 J/m² (1.64 J/m²); surface stress 0.8 N/m (0.8 N/m); work function 2.48 eV (2.47 eV).", "Its runs were for 2 slabs together."]}], "notes_on_the_results": {"notes": ["The remaining notes are on the crystal's structure and ground state.", "Its volume ends 5% larger than in the measured structure from which it began, which is beyond the usual error."]}, "run_times": {"this_property": ["The learned potential PET-OMat, first guess at the structure, which DFT may not use (5 atoms): 7 s on 4 vCPUs (AMD EPYC).", "The learned potential PET-OMat, screening and relaxations of candidate slabs, 3 runs (at most 112 atoms): from 35 s (1 face) to 2.0 min (7 faces) on 16 vCPUs, summing to 3.2 min.", "Our DFT code, r²SCAN relaxation in a fixed cell, 4 runs (cell with vacuum): from 13 s (15 atoms, 64 k-points, 5 steps) to 85 s (60 atoms, 24 k-points, 6 steps) on 16 vCPUs (AMD EPYC), summing to 3.2 min.", "Our DFT code, r²SCAN single point, 4 runs: from 13 s (5 atoms, 2,016 k-points) to 29 s (15 atoms, 144 k-points, cell with vacuum) on 4 vCPUs (AMD EPYC), summing to 93 s.", "Our DFT code, r²SCAN single point, 4 runs: from 26 s (10 atoms, 1,125 k-points) to 67 s (60 atoms, 45 k-points, cell with vacuum) on 16 vCPUs (AMD EPYC), summing to 2.9 min.", "Together these used 2.6 vCPU-hours.", "These runs were for 4 cuts of its faces together."]}}